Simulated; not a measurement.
{"formula": "C14H13NO4S", "space_group": "P-1", "property": "Bader charges", "method": {"name": "r²SCAN+rVV10, with Bader's analysis of the density", "program": "our DFT code", "known_error": "In our tests on over 100 crystals, our DFT code's and VASP's mean charges of an element differed by 0.01 e in the median, and by about 0.3 e at most, in perchlorates, where our DFT code's match a calculation with all the electrons."}, "notes": ["Sites are numbered by element in the order of the structure's list, and are given only where an element's atoms differ by 0.05 e or more.", "A Bader charge is not an oxidation state: in a salt it's usually smaller, and in an alloy it also counts how the atoms share the space.", "Our own script averages the atoms' charges, and gives any maximum of the density on a bond between two like atoms of a non-metal or metalloid to those atoms.", "The remaining notes are on the crystal's structure and ground state.", "In a crystal of molecules, the gap in r²SCAN+rVV10 was typically 35 to 45% narrower than by G₀W₀ in our tests."], "values": {"mean_charges_e": {"C": 0.12, "H": 0.15, "O": -1.32, "N": -1.37, "S": 3.13}, "charges_of_unlike_sites_e": {"C1": 1.65, "C2": -0.01, "C3": -0.02, "C4": -0.01, "C5": 0.34, "C6": -0.22, "C7": 0.0, "C8": -0.01, "C9": -0.01, "C10": -0.01, "C11": -0.02, "C12": -0.03, "C13": -0.01, "C14": -0.01, "H1": 0.07, "H2": 0.48, "H3": 0.07, "H4": 0.66, "H5": 0.01, "H6": 0.07, "H7": 0.1, "H8": 0.04, "H9": 0.09, "H10": 0.02, "H11": 0.11, "H12": 0.11, "H13": 0.04, "O1": -1.25, "O2": -1.23, "O3": -1.38, "O4": -1.4}, "mean_basin_volumes_Å3": {"C": 10.3, "H": 6.0, "O": 17.3, "N": 13.7, "S": 5.8}}, "structure": {"cell": {"a": 5.086, "b": 6.785, "c": 19.317, "alpha": 81.67, "beta": 83.07, "gamma": 72.85}, "sites": [["C", "2i", 0.0151, 0.2852, 0.4456], ["C", "2i", 0.032, 0.1063, 0.4084], ["C", "2i", 0.0599, 0.1186, 0.127], ["C", "2i", 0.0334, 0.2659, 0.8697], ["C", "2i", 0.0626, 0.7659, 0.3405], ["C", "2i", 0.1575, 0.759, 0.172], ["C", "2i", 0.1348, 0.9015, 0.9145], ["C", "2i", 0.1578, 0.0548, 0.669], ["C", "2i", 0.2055, 0.9513, 0.1706], ["C", "2i", 0.1744, 0.8858, 0.6344], ["C", "2i", 0.1759, 0.0967, 0.913], ["C", "2i", 0.2517, 0.9264, 0.4174], ["C", "2i", 0.266, 0.7559, 0.3841], ["C", "2i", 0.3044, 0.7149, 0.9567], ["H", "2i", 0.0973, 0.2675, 0.1268], ["H", "2i", 0.0977, 0.4271, 0.7049], ["H", "2i", 0.0736, 0.4149, 0.8668], ["H", "2i", 0.2104, 0.3905, 0.5047], ["H", "2i", 0.1872, 0.6038, 0.976], ["H", "2i", 0.3145, 0.0484, 0.7034], ["H", "2i", 0.3525, 0.9713, 0.2031], ["H", "2i", 0.3244, 0.1154, 0.9455], ["H", "2i", 0.346, 0.7468, 0.6406], ["H", "2i", 0.3775, 0.7567, 1.0018], ["H", "2i", 0.4079, 0.9194, 0.4517], ["H", "2i", 0.432, 0.6144, 0.3925], ["H", "2i", 0.4844, 0.6357, 0.9238], ["O", "2i", 0.1917, 0.5635, 0.5525], ["O", "2i", 0.2372, 0.2691, 0.4768], ["O", "2i", 0.3082, 0.3608, 0.2133], ["O", "2i", 0.4409, 0.4149, 0.7479], ["N", "2i", 0.0866, 0.5887, 0.3059], ["S", "2i", 0.3068, 0.5547, 0.235]], "relaxed_in": "r²SCAN+rVV10", "starting_structure": "a measured one from the Crystallography Open Database"}, "ground_state": {"method": "r²SCAN+rVV10", "program": "our DFT code", "energy_above_hull_meV_per_atom": 203, "magnetic_order": "none"}, "notes_on_the_results": {"notes": ["The remaining notes are on the crystal's structure and ground state.", "Its volume ends 8% smaller than in the measured structure from which it began. The calculation leaves out thermal and zero-point expansion."]}, "run_times": {"this_property": ["Our DFT code, r²SCAN+rVV10 single point with Bader charges (66 atoms, 70 k-points): 68 s on 16 vCPUs (Intel Xeon)."]}}